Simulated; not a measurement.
{"formula": "MgMn4O4F6", "space_group": "P1", "property": "spontaneous polarisation and its reversal", "method": {"name": "r²SCAN+U (U = 1.7 eV on Mn), by the Berry phase along a path from a relaxed non-polar structure, at 0 K", "program": "The DFT code, with our own scripts for that structure, the path, the branch and the barrier", "known_error": "In our tests on 22 ferroelectric phases, the polarisation at 0 K was typically 28% from the one measured at finite temperature and usually too high, by half or more in all five with barriers under 5 meV per atom. At worst it was 6.6 times the measured one in SrBi₂Ta₂O₉ and 3.5 times in Sn₂P₂S₆, or 1.9 and 2.3 times other published values, which we took up only after seeing those misses. No measurement tests the barrier or the field."}, "notes": ["The polarisation is the change from the reference, a non-polar structure halfway to the reversed crystal, on the one branch that the Berry phase follows over 6 points of a path from there to the crystal, which are interpolated and not relaxed. It is the charge that this route carries, and one that moves other atoms, or turns whole molecules, can give another size or the opposite sign.", "The components add as vectors along the cell's oblique axes, and so aren't projections.", "The shifts of the crystal's sites run from the reference to the crystal, and are measured from the mean of the F atoms.", "References were sought only in the crystal's primitive cell. An antipolar order that needs a larger cell wasn't tried, and could lie far lower, even below the crystal.", "The remaining notes are on the crystal's structure and ground state.", "In our tests on five chlorides and bromides, the gap in r²SCAN with a U was up to 1.5 eV too narrow. We have tested no fluoride, whose gap may be several eV too narrow.", "r²SCAN+U can choose the wrong magnetic order, or give one to a crystal that really has none."], "caution": "Some of these results are doubtful; see the notes after them.", "structure": {"cell": {"a": 4.977, "b": 5.905, "c": 6.784, "alpha": 72.93, "beta": 89.76, "gamma": 65.77}, "sites": [["Mg", "1a", 0, 0, 0], ["Mn", "1a", 0.2578, 0.4744, 0.9819], ["Mn", "1a", 0.3041, 0.4803, 0.4841], ["Mn", "1a", 0.6622, 0.6992, 0.2426], ["Mn", "1a", 0.6842, 0.7319, 0.7242], ["O", "1a", 0.0923, 0.5078, 0.7215], ["O", "1a", 0.4051, 0.5473, 0.2059], ["O", "1a", 0.5215, 0.6772, 0.5013], ["O", "1a", 0.8516, 0.7154, 0.9873], ["F", "1a", 0.0512, 0.3588, 0.3924], ["F", "1a", 0.2827, 0.8577, 0.8132], ["F", "1a", 0.2929, 0.0941, 0.0959], ["F", "1a", 0.622, 0.1072, 0.6168], ["F", "1a", 0.6622, 0.3347, 0.9146], ["F", "1a", 0.8779, 0.8903, 0.2832]], "relaxed_in": "r²SCAN+U (U = 1.7 eV on Mn)", "starting_structure": "a calculated one from the Materials Project"}, "values": {"spontaneous_polarisation_μC_per_cm2": 23.1, "switching_barrier_upper_bound_meV_per_atom": null, "polar_well_depth_upper_bound_meV_per_atom": null, "ideal_switching_field_upper_bound_MV_per_cm": null, "its_components_along_the_axes_μC_per_cm2": {"a": 7.7, "b": -20.3, "c": 20.9}, "quanta_between_branches_μC_per_cm2": {"a": 46.3, "b": 54.9, "c": 63.1}, "shifts_along_the_polarisation_Å": {"Mg": 0.95, "Mn1": -0.03, "Mn2": 0.08, "Mn3": 0.11, "Mn4": 0.06, "O1": -0.1, "O2": -0.11, "O3": 0.09, "O4": 0.09, "F1": -0.06, "F2": 0.13, "F3": 0.07, "F4": 0.0, "F5": 0.03, "F6": -0.17}, "reference_band_gap_eV": 2.03, "reference_energy_above_the_crystal_meV_per_atom": null, "reference_structure": {"space_group": "P-1", "cell": {"a": 4.894, "b": 5.726, "c": 6.797, "alpha": 108.29, "beta": 91.57, "gamma": 109.73}, "sites": [["Mg", "1a", 0, 0, 0], ["Mn", "2i", 0.2758, 0.6308, 0.137], ["Mn", "2i", 0.3123, 0.611, 0.6228], ["O", "2i", 0.108, 0.6256, 0.875], ["O", "2i", 0.4512, 0.5844, 0.3618], ["F", "2i", 0.0688, 0.7626, 0.5429], ["F", "2i", 0.3073, 0.0231, 0.2207], ["F", "2i", 0.3275, 0.2466, 0.9324]]}}, "ground_state": {"method": "r²SCAN+U", "program": "dft", "energy_above_hull_meV_per_atom": 75, "magnetic_order": "ferrimagnetic"}, "notes_on_the_results": {"notes": ["Relaxed with its symmetry held, the reference came out 3.0 meV per atom below the crystal. It is given with its own axes, origin and order of sites.", "The barrier to reversal came out as 12.6 meV per atom, which is the rise out of the reference, since that lies lower. The crystal needs only 9.6 meV per atom, or less, to fall into it, over a hump at 42% of the way. The points between the two are interpolated and not relaxed, and another route could be easier.", "The ideal field, which is too unsure to be given as a value, came out as at most 21.7 MV/cm, from the path's steepest slope of the energy against the polarisation, with the whole crystal turning over at once. Real crystals switch at far lower fields, by moving the walls between domains, if they don't break down first.", "The path has a gap at every point that was calculated.", "With a U this crystal's electrons have several states, which weren't searched again in the reference. That could therefore lie lower, so its energy, the barrier, the well's depth and the field aren't given as values. Where a reference slides back into the crystal, it is relaxed again from a symmetric filling of the orbitals, which can leave it tens of meV per atom too high.", "The reference lies below the crystal, so the crystal is at best metastable.", "The remaining notes are on the crystal's structure and ground state.", "Learned potentials relaxed some other structures of this formula and put them higher, and DFT didn't calculate them, so one may still be lower.", "Its opposed Mn moments are equal, as in an antiferromagnet, and it counts as ferrimagnetic only because no symmetry relates their sites."]}, "run_times": {"this_property": ["r²SCAN+U relaxation (15 atoms, 60 k-points, spin-polarised, 8 steps): 16 s on 16 vCPUs (AMD EPYC).", "r²SCAN+U single point (15 atoms, 240 k-points, spin-polarised): 19 s on 16 vCPUs (AMD EPYC).", "r²SCAN+U single point with band energies, 2 runs (15 atoms, 240 k-points, spin-polarised): 33 s (bands at 219 k-points) and 72 s (bands at 45 k-points) on 16 vCPUs.", "r²SCAN+U single point with Berry-phase polarisation, 6 runs (15 atoms, 120 k-points, spin-polarised): 11 to 72 s each on 16 vCPUs, summing to 2.8 min.", "Together these used 83 vCPU-minutes."]}}